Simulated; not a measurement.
{"material": "AlN with B on 8.33% of the cation sites and La on 8.33% of the cation sites, stress-free", "series": ["AlN with 4 B on cation sites and 4 X on cation sites, in a cell of 48 formula units, stress-free: the element X changes", "AlN with n B on cation sites and n La on cation sites, in a cell of 48 formula units, stress-free: the number n changes", "AlN with 4 X on cation sites and 4 La on cation sites, in a cell of 48 formula units, stress-free: the element X changes"], "method": "Plane-wave PAW DFT in our DFT code, with static nuclei, in a neutral periodic cell of 48 formula units, Al40B4La4N48. Structures were searched with the learned potential PET-MAD, which also proposed the steps, and relaxed on r²SCAN+rVV10's forces at the k-point (¼, ¼, ¼). Values in r²SCAN, PBEsol and LDA are each relaxed again in that functional, on its own lattice, and HSE06's are single points on the r²SCAN+rVV10 structures. Energies, gaps and charges are taken on four k-points that include Γ, after a search for lower electronic states, which also tries spin in the main method, and in the others if the gap is narrow. A gap is between the last filled and the first empty level there, a defect's included. The smooth cutoff is centred at 570 eV, or 510 eV in HSE06. The cell's size and c/a are free, and it keeps its hexagonal or cubic shape. The cations are in one fixed quasi-random arrangement. Coordinations are Hoppe's effective ones, with their weighted bond lengths. The layered structure is the wurtzite's own cell, relaxed with each column's mean buckling held at zero, so it needn't be a minimum. Rock salt and zinc blende have a quasi-random arrangement of their own. Two cells' levels are lined up by the mean electrostatic potential at their N atoms. There is no vibrational, surface or interface energy.", "known_errors": ["The checks against measurements give mean differences, for r²SCAN+rVV10 unless another method is named. Our marks were set beforehand. A value's is in brackets, and changes between compositions or stresses have to be within 50% of their size, with 80% going the right way.", "The lattice constant a, against AlScN and GaScN films: 0.8% off on 13 values (mark 1%); the changes are 31% off; 9 of 9 go the right way. This met our marks.", "The ratio c/a, against AlScN, AlBN, GaScN and ZnMgO films: 0.9% off on 20 values (mark 1.5%); the changes are 33% off; 12 of 12 go the right way. This met our marks.", "The HSE06 gap, against AlScN, AlBN, AlYN and ZnMgO films: 12% off on 13 values (mark 10%); the changes are 39% off; 7 of 8 go the right way. This missed our marks.", "The dopant's share past which rock salt is lower than wurtzite, against where it first appears in films: 33% off on 4 values (mark 25%). This missed our marks. It's 49% against 35 to 40% in AlScN, 37% against 58% in ZnMgO, and 19% against 30% in AlCrN.", "Other dopants weren't checked, nor the effects of vacancies or strain.", "VASP's r²SCAN+rVV10 differs by 1% on 7 energies (of 339 meV per formula unit on average).", "In undoped crystals, on 33 energies (of 350 meV per formula unit on average), the differences from the RPA are 3% for r²SCAN+rVV10, 5% for r²SCAN, 9% for PBEsol, 6% for LDA and 4% for HSE06.", "A doped cell's stress-free phases are searched twice, the second time harder. So a lower form may remain.", "Another quasi-random arrangement of the dopants changed 36 energies between phases by 5% on average, and 27 meV per formula unit at most."], "doubts": ["Some of these results are doubtful; see the notes after them."], "energy_over_the_wurtzite_phase_meV_per_formula_unit": {"layered hexagonal (held flat)": {"r²SCAN+rVV10": 300.4, "r²SCAN": 304.9, "PBEsol": 259.2, "LDA": 263.1, "HSE06": 294.4, "methods_agree_on_the_sign": "yes"}, "rock salt": {"r²SCAN+rVV10": 425.2, "PBEsol": 334.0, "LDA": 333.0, "HSE06": 418.6, "methods_agree_on_the_sign": "yes among these, but there is no value in r²SCAN"}, "zinc blende": {"r²SCAN+rVV10": 52.3, "r²SCAN": 53.0, "PBEsol": 48.9, "LDA": 48.4, "HSE06": 57.1, "methods_agree_on_the_sign": "yes"}}, "lowest_of_these": {"r²SCAN+rVV10": "wurtzite", "r²SCAN": "wurtzite", "PBEsol": "wurtzite", "LDA": "wurtzite", "HSE06": "wurtzite"}, "changes": {"from": "AlN, stress-free", "the layered hexagonal (held flat) phase's energy over the wurtzite phase's, in meV per formula unit": {"r²SCAN+rVV10": 83.0, "r²SCAN": 77.5, "PBEsol": 74.5, "LDA": 81.9, "HSE06": 78.5, "methods_agree_on_the_sign": "yes"}, "the rock salt phase's energy over the wurtzite phase's, in meV per formula unit": {"r²SCAN+rVV10": 124.3, "PBEsol": 125.3, "LDA": 139.0, "HSE06": 128.2, "methods_agree_on_the_sign": "yes among these, but there is no value in r²SCAN"}, "the zinc blende phase's energy over the wurtzite phase's, in meV per formula unit": {"r²SCAN+rVV10": 4.4, "r²SCAN": 4.7, "PBEsol": 4.4, "LDA": 3.3, "HSE06": 4.8, "methods_agree_on_the_sign": "yes"}, "the wurtzite phase's gap, in eV": {"r²SCAN+rVV10": -1.96, "r²SCAN": -1.94, "PBEsol": -1.75, "LDA": -1.96, "HSE06": -1.87, "methods_agree_on_the_sign": "yes"}, "the wurtzite phase's last filled and first empty levels, in eV": {"HSE06": [1.2, -0.67]}}, "phases": {"wurtzite": {"search": "PET-MAD relaxed 75 starts, of which 75 kept this phase, and r²SCAN+rVV10 refined 5.", "r²SCAN+rVV10": {"a_A": 3.166, "c_A": 4.98, "c_over_a": 1.573, "mean_u": 0.3813, "least_and_most_buckling_of_a_column_A": [0.28, 0.85], "volume_per_cation_site_A3": 21.61, "by_element": {"Al": {"coordination": 4.0, "bond_A": 1.901, "bader_charge_e": 2.49}, "B": {"coordination": 3.2, "bond_A": 1.553, "bader_charge_e": 2.22}, "La": {"coordination": 4.0, "bond_A": 2.312, "bader_charge_e": 1.8}, "N": {"coordination": 3.2, "bond_A": 1.826, "bader_charge_e": -2.41}}}, "r²SCAN": {"a_A": 3.171, "c_A": 4.986}, "PBEsol": {"a_A": 3.171, "c_A": 4.983}, "LDA": {"a_A": 3.145, "c_A": 4.946}, "gap_eV": {"r²SCAN+rVV10": 2.93, "r²SCAN": 2.96, "PBEsol": 2.36, "LDA": 2.46, "HSE06": 3.76}}, "layered hexagonal (held flat)": {"r²SCAN+rVV10": {"a_A": 3.358, "c_A": 4.312, "c_over_a": 1.284, "mean_u": 0.5, "least_and_most_buckling_of_a_column_A": [0.0, 0.0], "volume_per_cation_site_A3": 21.06, "by_element": {"Al": {"coordination": 4.2, "bond_A": 1.933, "bader_charge_e": 2.51}, "B": {"coordination": 2.9, "bond_A": 1.531, "bader_charge_e": 2.24}, "La": {"coordination": 4.3, "bond_A": 2.314, "bader_charge_e": 1.78}, "N": {"coordination": 3.3, "bond_A": 1.851, "bader_charge_e": -2.42}}}, "r²SCAN": {"a_A": 3.361, "c_A": 4.332}, "PBEsol": {"a_A": 3.373, "c_A": 4.281}, "LDA": {"a_A": 3.35, "c_A": 4.231}, "gap_eV": {"r²SCAN+rVV10": 2.54, "r²SCAN": 2.59, "PBEsol": 2.06, "LDA": 2.12, "HSE06": 3.26}, "last_filled_and_first_empty_levels'_shifts_from_the_wurtzite_phase_eV": {"HSE06": [0.08, -0.42]}}, "rock salt": {"search": "PET-MAD relaxed 59 starts, of which 43 kept this phase, and r²SCAN+rVV10 refined 3.", "r²SCAN+rVV10": {"a_A": 4.216, "volume_per_cation_site_A3": 18.73, "by_element": {"Al": {"coordination": 5.0, "bond_A": 2.004, "bader_charge_e": 2.52}, "La": {"coordination": 5.3, "bond_A": 2.378, "bader_charge_e": 1.82}, "B": {"coordination": 3.2, "bond_A": 1.523, "bader_charge_e": 2.22}, "N": {"coordination": 3.9, "bond_A": 1.893, "bader_charge_e": -2.44}}}, "PBEsol": {"a_A": 4.206}, "LDA": {"a_A": 4.17}, "gap_eV": {"r²SCAN+rVV10": 3.31, "PBEsol": 2.81, "LDA": 2.81, "HSE06": 4.03}, "last_filled_and_first_empty_levels'_shifts_from_the_wurtzite_phase_eV": {"HSE06": [-0.12, 0.15]}}, "zinc blende": {"search": "PET-MAD relaxed 67 starts, of which 67 kept this phase, and r²SCAN+rVV10 refined 7.", "r²SCAN+rVV10": {"a_A": 4.421, "volume_per_cation_site_A3": 21.6, "by_element": {"Al": {"coordination": 3.9, "bond_A": 1.899, "bader_charge_e": 2.48}, "La": {"coordination": 4.0, "bond_A": 2.304, "bader_charge_e": 1.8}, "B": {"coordination": 3.1, "bond_A": 1.565, "bader_charge_e": 2.19}, "N": {"coordination": 3.3, "bond_A": 1.835, "bader_charge_e": -2.4}}}, "r²SCAN": {"a_A": 4.428}, "PBEsol": {"a_A": 4.422}, "LDA": {"a_A": 4.387}, "gap_eV": {"r²SCAN+rVV10": 2.93, "r²SCAN": 2.92, "PBEsol": 2.42, "LDA": 2.46, "HSE06": 3.58}, "last_filled_and_first_empty_levels'_shifts_from_the_wurtzite_phase_eV": {"HSE06": [-0.44, -0.62]}}}, "r²SCAN+rVV10_structure_of_the_wurtzite_phase": {"cell_A": [[9.497, 0.0, 0.0], [0.0, 10.966, 0.0], [0.0, 0.0, 9.96]], "fractional_positions": {"Al": "0.9966 0.0033 0.0010; 0.1643 0.2447 0.0047; 0.9993 0.1598 0.2521; 0.1695 0.4064 0.2391; 0.0021 0.0014 0.5025; 0.1611 0.2507 0.4966; 0.0058 0.1645 0.7512; 0.1424 0.4167 0.7638; 0.0025 0.5079 0.9990; 0.1543 0.7657 0.9997; 0.0064 0.6813 0.2501; 0.1731 0.9295 0.2548; 0.0050 0.5018 0.5067; 0.1798 0.7610 0.5138; 0.9991 0.6699 0.7555; 0.1709 0.9197 0.7502; 0.3389 0.0041 0.9990; 0.5013 0.2359 0.9969; 0.3322 0.1612 0.2531; 0.4953 0.3952 0.2319; 0.5139 0.2378 0.4940; 0.3334 0.1775 0.7471; 0.3293 0.4830 0.9571; 0.5010 0.7652 0.9564; 0.5032 0.9253 0.2340; 0.5011 0.7681 0.5255; 0.5060 0.9336 0.7439; 0.8343 0.2393 0.9932; 0.6705 0.1523 0.2397; 0.6780 0.9922 0.4897; 0.8360 0.2431 0.5090; 0.6734 0.1592 0.7537; 0.8321 0.4100 0.7532; 0.6558 0.5020 0.9750; 0.8262 0.7559 0.9900; 0.8407 0.9200 0.2377; 0.6748 0.4834 0.5212; 0.8447 0.7520 0.5153; 0.6647 0.6736 0.7293; 0.8316 0.9238 0.7542", "B": "0.2942 0.0269 0.5206; 0.5475 0.3783 0.7687; 0.2740 0.6578 0.7942; 0.6686 0.0036 0.9988", "La": "0.3307 0.6497 0.2230; 0.3584 0.5026 0.5446; 0.8243 0.4200 0.2430; 0.6517 0.6831 0.2662", "N": "0.0058 0.0021 0.1920; 0.1627 0.2390 0.1965; 0.9986 0.1644 0.4442; 0.1576 0.4111 0.4321; 0.0030 0.9997 0.6925; 0.1671 0.2585 0.6879; 0.0029 0.1640 0.9386; 0.1476 0.4043 0.9459; 0.0344 0.5228 0.1847; 0.1486 0.7771 0.1867; 0.0102 0.6721 0.4478; 0.1866 0.9384 0.4575; 0.9886 0.5050 0.6982; 0.1767 0.7461 0.7101; 0.9965 0.6733 0.9408; 0.1680 0.9271 0.9375; 0.3340 0.0050 0.1886; 0.5028 0.2303 0.1881; 0.3311 0.1510 0.4530; 0.5359 0.3966 0.4202; 0.3288 0.0132 0.6695; 0.5089 0.2602 0.6931; 0.3302 0.1676 0.9361; 0.5081 0.3943 0.9102; 0.3335 0.4481 0.1515; 0.4941 0.7810 0.1426; 0.3432 0.6923 0.4578; 0.5392 0.8986 0.4157; 0.2890 0.5294 0.7641; 0.5051 0.7707 0.7109; 0.3177 0.6799 0.9379; 0.5173 0.9436 0.9333; 0.6722 0.9967 0.1626; 0.8359 0.2232 0.1796; 0.6770 0.1574 0.4343; 0.8419 0.4116 0.4786; 0.6728 0.0048 0.6790; 0.8368 0.2433 0.7005; 0.6685 0.1479 0.9434; 0.8320 0.4145 0.9481; 0.6224 0.4990 0.1557; 0.8510 0.7595 0.1778; 0.6707 0.6553 0.5147; 0.8476 0.9113 0.4348; 0.6440 0.4694 0.7075; 0.8442 0.7602 0.7012; 0.6672 0.6674 0.9236; 0.8159 0.9302 0.9445"}}, "notes_on_the_results": {"doubts": ["In r²SCAN, the rock salt phase distorted past our own limit of 0.40 Å rms. It ended 0.48 Å rms from that lattice's sites."]}, "run_times": ["one phase's search with PET-MAD, and its r²SCAN+rVV10 relaxations in our DFT code, 6 runs (96 atoms): 229 to 630 s each on 8 vCPUs (AMD EPYC, AMD EPYC 9755, Intel Xeon).", "one route's r²SCAN+rVV10 relaxations and elastic bands in our DFT code, with starts and steps from PET-MAD (96 atoms): 982 s on 8 vCPUs (AMD EPYC 9755).", "r²SCAN+rVV10 single points in our DFT code, with a search for lower electronic states and Bader charges (96 atoms): 436 s on 8 vCPUs (AMD EPYC 9755).", "the phases, bands and saddle relaxed again in r²SCAN, in our DFT code, with steps from PET-MAD (96 atoms): 826 s on 8 vCPUs (AMD EPYC 9755).", "r²SCAN single points in our DFT code, with a search for lower electronic states (96 atoms): 73 s on 8 vCPUs (AMD EPYC 9755).", "the phases, bands and saddle relaxed again in PBEsol, in our DFT code, with steps from PET-MAD (96 atoms): 430 s on 8 vCPUs (AMD EPYC 9755).", "PBEsol single points in our DFT code, with a search for lower electronic states (96 atoms): 72 s on 8 vCPUs (AMD EPYC 9755).", "the phases, bands and saddle relaxed again in LDA, in our DFT code, with steps from PET-MAD (96 atoms): 546 s on 8 vCPUs (AMD EPYC 9755).", "LDA single points in our DFT code, with a search for lower electronic states (96 atoms): 54 s on 8 vCPUs (AMD EPYC 9755).", "HSE06 single points in our DFT code, with a search for lower electronic states (96 atoms): 49 s on one H100."]}